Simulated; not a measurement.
{"formula": "CoPtTeO6", "space_group": "P4_2nm", "property": "a calculation that gave no result", "of": {"calculation": "magnetocrystalline anisotropy", "settings": {"functional": "r2SCAN", "self-consistent": false}}, "method": {"name": "magnetocrystalline anisotropy, for the crystal as relaxed in r²SCAN+U (U = 2.3 eV on Co)", "program": "dft"}, "notes": ["The remaining notes are on the crystal's structure and ground state.", "In our tests on oxides, the gap in r²SCAN with a U missed measured ones by 0.5 eV on average, and was about as often too wide as too narrow.", "r²SCAN+U can choose the wrong magnetic order, or give one to a crystal that really has none."], "structure": {"cell": {"a": 4.597, "c": 9.331}, "sites": [["Co", "2a", 0, 0, 0], ["Pt", "2a", 0, 0, 0.3338], ["Te", "2a", 0, 0, 0.669], ["O", "4c", 0.1897, 0.1897, 0.5045], ["O", "4c", 0.1923, 0.1923, 0.8286], ["O", "4c", 0.1995, 0.1995, 0.1682]], "relaxed_in": "r²SCAN+U (U = 2.3 eV on Co)", "starting_structure": "a calculated one from the Alexandria database"}, "ground_state": {"method": "r²SCAN+U", "program": "dft", "energy_above_hull_meV_per_atom": 0, "magnetic_order": "antiferromagnetic"}, "notes_on_the_results": {"notes": ["The anisotropy is not settled, since the spins' response to spin–orbit coupling comes out unstable. An unstable response may be the method's fault, or the calculated collinear order may be no minimum."]}, "run_times": {"this_calculation": ["r²SCAN single point with force-theorem magnetic anisotropy, stopped by an error, 3 runs (36 atoms, 32 k-points, spin-polarised): 2.4 to 3.3 min each on 16 vCPUs (AMD EPYC), summing to 8.7 min."]}}